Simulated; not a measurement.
{"formula": "Sc", "space_group": "Fm-3m", "property": "plasma frequency and Fermi velocity", "method": {"name": "r²SCAN", "program": "The DFT code and BoltzTraP2 26.3.1", "known_error": "In our tests on 28 metals, its plasma frequencies missed the measured ones by 13% in the median and were mostly too high, most of all in the magnets Fe and FeSn, at 1.7 and 2.6 times the measured."}, "notes": ["BoltzTraP2 interpolated the bands from 256 irreducible k-points. The sums over the Fermi surface are at 300 K, without spin–orbit coupling. The plasma frequency is Drude's, unscreened. All electrons are taken to have one mean free path λ, which isn't calculated. Correlations that make electrons heavier are left out.", "These are the figures of the magnetic order that is given, and can change much with that order.", "The remaining notes are on the crystal's structure and ground state.", "A real form can lie above another if it is made at high pressure or temperature. DFT can also misrank two forms, as r²SCAN puts rutile above anatase, and hcp Co above bcc.", "r²SCAN can give a metal moments that are too large, or that the real one lacks, and can choose the wrong order."], "values": {"plasma_frequency_eV": 3.67, "rms_fermi_velocity_1e5_m_per_s": 3.7, "resistivity_times_mean_free_path_1e-16_ohm_m2": 13.7, "spin_polarisation_of_current_percent": 28}, "structure": {"cell": {"a": 4.673}, "sites": [["Sc", "4a", 0, 0, 0]], "relaxed_in": "r²SCAN", "starting_structure": "a calculated one from the Alexandria database"}, "ground_state": {"method": "r²SCAN", "program": "dft", "energy_above_hull_meV_per_atom": 70, "magnetic_order": "ferromagnetic"}, "notes_on_the_results": {"notes": ["The mean plasma frequency is 2.93 eV for the majority spin and 2.21 eV for the minority spin, which add in squares. In these sums the two spins have 0.68 and 0.28 states per eV and atom, with root-mean-square velocities of 3.50 and 4.16 × 10⁵ m/s. With one relaxation time, the current's spin polarisation is 28%, in favour of the majority spin.", "The remaining notes are on the crystal's structure and ground state.", "Another structure of this formula, a measured one (COD 9011704) in space group P6_3/mmc, lies 70 meV per atom below the crystal."]}, "run_times": {"this_property": ["r²SCAN single point with band energies, 3 runs (1 atom, 20×20×20 k-mesh, spin-polarised): from 12 s (bands at 320 k-points) to 15 s (bands at 256 k-points) on 4 vCPUs (Intel Xeon), summing to 41 s.", "BoltzTraP2, band interpolation and Boltzmann transport, 2 runs (1 atom, 4 bands): 7 s (256 irreducible k-points) and 8 s (104 irreducible k-points) on 4 vCPUs (Intel Xeon).", "Together these used 3.7 vCPU-minutes."]}}